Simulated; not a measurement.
{"formula": "CsUVO6", "space_group": "P2_1/c", "property": "surface energy and band edges", "of": {"face": "(1 0 0)", "termination": "Cs, with O at 0.99 Å beneath it as cut"}, "method": {"name": "r²SCAN on a slab, with HSE06 for the band edges that are marked so", "program": "dft", "known_error": "In our tests on ten faces, ionisation energies were on average 0.4 eV off in HSE06 and 0.8 in r²SCAN, and up to 1.1 and 1.7 too low (MgO), and seven faces' affinities 0.3 and 0.4 eV off on average, and up to 0.9 and 1.2; the surface energy is untested."}, "notes": ["The cut breaks 22.5 Cs–O (3.13 to 3.51 Å) bonds per nm², for the two new faces together.", "The slab is bare and stoichiometric. A learned potential (PET-OMat) chose its cut and starting positions, from which r²SCAN relaxed it, with its middle held. A reconstruction may have been missed.", "The remaining notes are on the crystal's structure and ground state.", "Where empty 5f levels set the gap, that in r²SCAN can be far narrower than a hybrid functional's, and we haven't tested it against measurement.", "With spin–orbit coupling a gap in r²SCAN is usually too narrow, so it needn't be nearer the real one than the gap without."], "caution": "The crystal's structure or ground state is in some doubt; see the notes after the results.", "values": {"surface_energy_J_per_m2": 0.24, "ionisation_energy_eV": 5.49, "electron_affinity_eV": 3.06, "ionisation_energy_hse06_eV": 6.3, "electron_affinity_hse06_eV": 2.39, "gap_at_face_eV": 2.43, "tensile_surface_stress_averaged_over_directions_N_per_m": 0.1, "outer_atoms_move_out_from_slab_middle_A": {"Cs": -0.37}}, "structure": {"cell": {"a": 7.443, "b": 8.424, "c": 10.529, "beta": 105.81}, "sites": [["Cs", "4e", 0.0378, 0.2306, 0.3641], ["U", "4e", 0.4873, 0.021, 0.1806], ["V", "4e", 0.3963, 0.6481, 0.9439], ["O", "4e", 0.1762, 0.6327, 0.9301], ["O", "4e", 0.2403, 0.0639, 0.1236], ["O", "4e", 0.2667, 0.023, 0.7613], ["O", "4e", 0.4234, 0.7091, 0.7841], ["O", "4e", 0.466, 0.0595, 0.3938], ["O", "4e", 0.4682, 0.6566, 0.5055]], "relaxed_in": "r²SCAN", "starting_structure": "a measured one from the Crystallography Open Database", "slab": {"atoms": 108, "thickness_A": 21.5, "surface_cell": {"a": 8.42, "b": 10.53, "gamma": 90.0}}}, "ground_state": {"method": "r²SCAN", "program": "dft", "energy_above_hull_meV_per_atom": 0, "magnetic_order": "none"}, "notes_on_the_results": {"notes": ["The band edges in HSE06 rest on its gap for the crystal, of 3.91 eV. Spin–orbit coupling, which is left out, may narrow this gap, as it does those of UO₃'s forms by 0.4 to 1.0 eV (Wei et al., 2025). Without it, HSE06's gaps for four of those are 0.3 to 1.3 eV wider than the measured ones. A uranyl group also absorbs light from about 2.5 eV (Skrodzki et al., 2018, Sci. Rep. 8, 11629), by an excitation within the group, which a band gap leaves out.", "The values leave out spin–orbit coupling, which takes the crystal's gap from 2.43 to 2.06 eV, and can move both band edges.", "Another cut of this face gives 0.29 J/m².", "The remaining notes are on the crystal's structure and ground state.", "Learned potentials relaxed some other structures of this formula and put them higher, and DFT didn't calculate them, so one may still be lower.", "The ground state's band edges weren't searched for again with spin–orbit coupling, so its gap with that may be too wide."]}, "run_times": {"this_property": ["The learned potential PET-OMat, first guess at the structure, which DFT may not use (36 atoms): 10 s on 4 vCPUs (Intel Xeon).", "The learned potential PET-OMat, screening and relaxations of candidate slabs, 4 runs: from 3.6 min (at most 128 atoms, 1 face) to 15 min (at most 128 atoms, 14 faces) on 16 vCPUs, summing to 29 min.", "r²SCAN relaxation in a fixed cell, 12 runs (cell with vacuum): from 35 s (72 atoms, 4 k-points, 5 steps) to 4.2 min (180 atoms, 3 k-points, 8 steps) on 16 vCPUs (AMD EPYC), summing to 19 min.", "r²SCAN single point, 20 runs: from 11 s (36 atoms, 24 k-points) to 1.8 min (180 atoms, 3 k-points, cell with vacuum) on 16 vCPUs (AMD EPYC), summing to 15 min.", "r²SCAN single point (36 atoms, 21 k-points): 27 s on 4 vCPUs (AMD EPYC).", "r²SCAN single point with band energies, 6 runs (cell with vacuum): from 88 s (108 atoms, 6 k-points, bands at 14 k-points) to 4.1 min (180 atoms, 3 k-points, bands at 11 k-points) on 16 vCPUs (AMD EPYC), summing to 16 min.", "r²SCAN single point with band energies, 2 runs (36 atoms, bands at 1 k-point): 19 s (12 k-points) and 21 s (18 k-points) on 4 vCPUs (AMD EPYC).", "HSE06 single point with band energies (36 atoms, 18 k-points, bands at 1 k-point): 3.7 min on 32 vCPUs (AMD EPYC).", "HSE06 single point, 6 runs (cell with vacuum): from 30 min (72 atoms, 4 k-points) to 1.8 h (108 atoms, 2 k-points) on 32 vCPUs, summing to 5.7 h.", "Together these used 204 vCPU-hours.", "These runs were for 6 cuts of its faces together."]}}